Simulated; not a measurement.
{"formula": "TiMnGa2", "space_group": "P4/mmm", "property": "relaxed structure and formation energy", "method": {"name": "r²SCAN", "program": "dft", "known_error": "On magnetic metals in our tests, it missed measured formation enthalpies by 0.08 eV per atom and volumes by 2% on average. Its competing phases and elements may have used any of our builds. Put on one zero, their energies agreed within 0.13 meV per atom in nine of ten, but about one magnetic run in fifty ended in another state."}, "notes": ["A learned potential took the relaxation's first steps, and DFT finished it. No distortion of lower symmetry was looked for, except any that an order of spins or orbitals brings, so the crystal may be unstable against one.", "The hull is built from a list of measured and predicted phases of these elements, in the same method. Most of those were relaxed by a learned potential and then loosely by DFT, which in a few left the potential's cell as it was.", "In our tests the cohesive energies of 22 transition metals missed by 0.4 eV per atom on average, and a compound carries its elements' errors in proportion.", "The states at the Fermi level are averaged over about 0.1 eV.", "The formation energy is relative to ω-Ti (lower in r²SCAN than its usual form), antiferromagnetic δ-Mn (lower in r²SCAN than its usual form) and α-Ga.", "r²SCAN can give a metal moments that are too large, or that the real one lacks, and can choose the wrong order."], "caution": "Some of these results are doubtful; see the notes after them.", "structure": {"cell": {"a": 2.786, "c": 7.633}, "sites": [["Ti", "1a", 0, 0, 0], ["Mn", "1b", 0, 0, 0.5], ["Ga", "2h", 0.5, 0.5, 0.2592]], "relaxed_in": "r²SCAN", "before_relaxation": {"source": "a calculated one from the Alexandria database", "space_group": "P4/mmm", "cell": {"a": 2.781, "c": 7.543}, "sites": [["Ti", "1a", 0, 0, 0], ["Mn", "1b", 0, 0, 0.5], ["Ga", "2h", 0.5, 0.5, 0.2655]]}}, "values": {"formation_energy_eV_per_atom": -0.367, "energy_above_hull_meV_per_atom": 37, "cohesive_energy_eV_per_atom": 3.76, "band_gap_eV": 0.0, "states_at_fermi_level_per_eV_per_atom": 0.61, "unenhanced_sommerfeld_coefficient_mJ_per_K2_per_mol_of_atoms": 1.43, "density_g_per_cm3": 6.79, "volume_Å3_per_atom": 14.81, "magnetic_order": "ferromagnetic", "kind_of_order_is_decided_in_this_method": false, "net_moment_μB_per_formula_unit": 3.32, "dimensions_of_bonding": 3, "is_polar": false, "nearest_neighbours_Å": {"Mn–Ga": 2.69, "Ti–Ti": 2.79}, "neighbours": {"Ti": "4 Ti at 2.79 Å and 8 Ga at 2.79 Å [cuboctahedron]", "Mn": "8 Ga at 2.69 Å and 4 Mn at 2.79 Å [cuboctahedron]", "Ga": "4 Mn at 2.69 Å, 4 Ga at 2.79 Å and 4 Ti at 2.79 Å [cuboctahedron]"}, "shortest_distances_of_other_pairs_Å": {"Ti–Mn": 3.82}, "lowest_mixture_of_other_formulas": [{"formula": "Ti3Mn2Ga6", "space_group": "Pmmn", "share_of_atoms": 0.55, "formation_energy_eV_per_atom": -0.416, "structure_is_by_analogy": true}, {"formula": "Ti2Ga3", "space_group": "P4/m", "share_of_atoms": 0.25, "formation_energy_eV_per_atom": -0.507, "structure_is_from": "the Materials Project"}, {"formula": "Mn3Ga", "space_group": "I4/mmm", "share_of_atoms": 0.2, "formation_energy_eV_per_atom": -0.172, "structure_is_from": "the Materials Project"}], "energy_above_that_mixture_meV_per_atom": 23}, "notes_on_the_results": {"notes": ["The crystal lies 37 meV per atom above another structure of this formula, one from Alexandria in space group P4/mmm too but with its atoms arranged differently. That structure has a formation energy of −0.404 eV per atom and 14.9 Å³ per atom, and is listed with 4 atoms in its primitive cell. On its own mesh of k-points, that structure's gap is zero in r²SCAN.", "The magnetic order is undecided, since the lowest states are too close to rank with confidence."]}, "run_times": {"relaxation_and_ground_state": ["The learned potential PET-OMat, first guess at the structure, which DFT may not use (4 atoms): 9 s on 4 vCPUs (AMD EPYC).", "r²SCAN single point, 12 runs (spin-polarised): from 5 s (4 atoms, 144 k-points) to 18 s (8 atoms, 400 k-points, light settings) on 4 vCPUs, summing to 1.9 min.", "r²SCAN single point, 5 runs (spin-polarised): from 14 s (8 atoms, 1,734 k-points) to 20 s (16 atoms, 192 k-points, light settings) on 16 vCPUs, summing to 82 s.", "r²SCAN relaxation (4 atoms, 845 k-points, spin-polarised, 5 steps): 12 s on 4 vCPUs (AMD EPYC).", "r²SCAN relaxation, 3 runs (spin-polarised): from 11 s (4 atoms, 3,468 k-points, 4 steps) to 22 s (8 atoms, 336 k-points, 6 steps) on 16 vCPUs, summing to 53 s.", "r²SCAN single point with band energies (4 atoms, 3,468 k-points, bands at 333 k-points, spin-polarised): 13 s on 16 vCPUs (AMD EPYC).", "Together these used 48 vCPU-minutes."]}}